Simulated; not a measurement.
{"formula": "Mn(SO2)2(AsF6)2", "space_group": "Fdd2", "property": "piezoelectric response", "method": {"name": "r²SCAN+U (U = 1.7 eV on Mn), from the Berry phases and stresses of strained cells, the Born charges and the vibrations at Γ, at 0 K, with those charges from Berry phases, and with the electronic permittivity in HSE06, in its magnetic order", "program": "dft", "known_error": "In our tests of r²SCAN on three crystals like wurtzite, d₃₃ was 2 to 20% from the measured one, and a soft crystal's coefficients, or those whose electrons' and atoms' parts largely cancel, can be much further off; none of those tests was on a magnet."}, "notes": ["Perturbation theory here doesn't take r²SCAN with spin, so the electronic permittivity, on which k² and g rest in part, is HSE06's. In our tests HSE06's electronic permittivity was 5% below the measured one in MnO, and 7 to 25% below PBEsol+U's in four oxides.", "The coefficients are the independent ones of one domain, in Voigt's notation, with x along a and y in the plane of a and b. e is for a held strain, and d for a free crystal. Both change sign in the inverted crystal.", "The remaining notes are on the crystal's structure and ground state.", "In our tests on five chlorides and bromides, the gap in r²SCAN with a U was up to 1.5 eV too narrow. We have tested no fluoride, whose gap may be several eV too narrow.", "r²SCAN+U can choose the wrong magnetic order, or give one to a crystal that really has none."], "caution": "Some of these results are doubtful; see the notes after them.", "structure": {"cell": {"a": 15.06, "b": 18.086, "c": 9.063}, "sites": [["Mn", "8a", 0, 0, 0.0061], ["As", "16b", 0.0893, 0.1927, 0.946], ["S", "16b", 0.0943, 0.1536, 0.4628], ["O", "16b", 0.0649, 0.1054, 0.3477], ["O", "16b", 0.0871, 0.4571, 0.6728], ["F", "16b", 0.0033, 0.2031, 0.0699], ["F", "16b", 0.0168, 0.1834, 0.802], ["F", "16b", 0.0708, 0.4278, 0.0846], ["F", "16b", 0.0838, 0.0951, 0.9812], ["F", "16b", 0.0854, 0.4486, 0.3491], ["F", "16b", 0.0964, 0.2873, 0.9234]], "relaxed_in": "r²SCAN+U (U = 1.7 eV on Mn)", "starting_structure": "a measured one from the Crystallography Open Database"}, "values": {"largest_longitudinal_e_C_per_m2": 0.29, "largest_longitudinal_d_pC_per_N": null, "largest_shear_d_pC_per_N": null, "size_of_hydrostatic_d_pC_per_N": null, "largest_longitudinal_g_mV_m_per_N": null, "largest_thickness_coupling_k2_percent": 21.0, "largest_shear_thickness_coupling_k2_percent": null, "largest_clamped_film_e31f_C_per_m2": null, "largest_harvesting_figure_GPa": null, "e_C_per_m2": {"e15": -0.17, "e24": -0.12, "e31": -0.16, "e32": -0.22, "e33": -0.29}, "d_pC_per_N": null, "elastic_constants_GPa": {"C11": 24.4, "C12": 13.1, "C13": 8.9, "C22": 26.4, "C23": 8.9, "C33": 9.5, "C44": 7.1, "C55": 6.8, "C66": 10.0}}, "ground_state": {"method": "r²SCAN+U", "program": "dft", "energy_above_hull_meV_per_atom": 27, "magnetic_order": "antiferromagnetic"}, "notes_on_the_results": {"notes": ["Strain coefficients, for a free crystal, as calculated but too unsure to count: d₁₅ = −24.5, d₂₄ = −17.6, d₃₁ = 6.3, d₃₂ = 1.4 and d₃₃ = −37.5 pC/N.", "The longitudinal e is largest in size along (x, y, z) = (0.45, 0.00, 0.89), at −0.29 C/m². Of that, 0.00 comes from the electrons with the atoms held, and −0.29 from the atoms' shifts, to which the vibration at 138 cm⁻¹ (32% F, 29% Mn and 24% O, by kinetic energy) gives −0.21.", "A plate's most nearly longitudinal thickness vibration has a coupling k² of up to 21.0%, with the plate's normal along c. Along it, the static permittivity with the cell held is 3.7, and the stiffness against stretching is 10 GPa. A shear thickness vibration's k² is too unsure to count as a result, since a small error in the forces would change it by more than a quarter.", "A clamped film's transverse coefficient e₃₁,f is too unsure to count as a result, since a small error in the forces would change it by more than a quarter.", "The strain coefficients d are too unsure to count one by one, since together they would change by more than a quarter with C₁₁, C₂₂, … C₆₆ each 1 GPa stiffer and the vibrations stiffer by their likely error. Most of that change comes from the vibrations, the lowest of which is at 24 cm⁻¹. So stiffened, the largest longitudinal d would be 22.4 pC/N, a plate's largest voltage coefficient g would be 582 mV m/N and the largest shear coefficient would be 18.4 pC/N. The hydrostatic coefficient is too unsure to count as a result, since a small error in the forces would change it by more than a quarter. The least principal strain coefficient for a field along the polar axis is too unsure to count as a result, since a small error in the forces would change it by more than a quarter.", "Those oversensitive figures came out as follows: the shear k² 8.7%, e₃₁,f 0.11 C/m², e₃₁,f²/ε 0.3 GPa, the largest longitudinal d 37.5 pC/N, a plate's largest g 888.8 mV m/N, the largest shear coefficient 31.1 pC/N, the hydrostatic coefficient 29.8 pC/N and the least principal strain coefficient −6.3 pC/N.", "The lowest vibration at Γ, at 24 cm⁻¹, is too near zero to tell whether the crystal would distort.", "For comparison, the crystal was relaxed again and calculated wholly in PBEsol, with a U of 3.9 eV on Mn. Its volume there is 8.2% larger. Its gap on the k-mesh is then 2.97 eV. That gives a largest longitudinal e of 0.32 C/m² and d of 44.6 pC/N, though a small error in the forces would change that d by more than a quarter. That relaxation, and any run in PBEsol with phonons or Berry phases, count in this record's times, but not in its values."]}, "run_times": {"this_property": ["r²SCAN+U finite-difference Γ-point phonons with their ground state (42 atoms, 16 k-points, spin-polarised): 2.7 h on 16 vCPUs (AMD EPYC).", "r²SCAN+U single point with Berry-phase polarisation, 71 runs (42 atoms, 3×3×3 k-mesh, spin-polarised): 3.0 to 7.1 min each on 16 vCPUs (AMD EPYC), summing to 5.4 h.", "HSE06 single point (42 atoms, 4 k-points, spin-polarised): 77 s on 16 vCPUs (AMD EPYC).", "HSE06 DFPT permittivity and Born charges with their ground state (42 atoms, 4 k-points, spin-polarised): 22 min on 32 vCPUs (AMD EPYC).", "PBEsol+U single point, 2 runs (42 atoms, spin-polarised): 23 s (16 k-points) and 70 s (4×4×4 k-mesh) on 16 vCPUs (AMD EPYC).", "PBEsol+U relaxation, 2 runs (42 atoms, 16 k-points, spin-polarised): 25 s (2 steps) and 65 s (10 steps) on 16 vCPUs (AMD EPYC).", "PBEsol+U single point with band energies, 2 runs (42 atoms, 4×4×4 k-mesh, spin-polarised): 57 s (bands at 5 k-points) and 2.4 min (bands at 68 k-points) on 16 vCPUs (AMD EPYC).", "PBEsol+U DFPT Γ-point phonons, permittivity and Born charges with their ground state (42 atoms, 3×3×3 k-mesh, spin-polarised): 4.4 h on 16 vCPUs (AMD EPYC).", "PBEsol+U single point with Berry-phase polarisation, 7 runs (42 atoms, 3×3×3 k-mesh, spin-polarised): 3.7 to 6.0 min each on 16 vCPUs (AMD EPYC), summing to 31 min.", "Together these used 222 vCPU-hours."]}}